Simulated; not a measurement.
{"material": "amorphous SiO₂/largely crystalline HfO₂ with an oxide layer of 75% Ac and 25% Y", "family": "dipole layers between amorphous silica and largely crystalline hafnia", "design": {"dopant": "Y", "codopant": "Ac", "share": 75}, "added_cations_1e14_per_cm2": {"Ac": 5.44, "Y": 1.81}, "method": "Learned potentials made this structure. NEP89 quenched the two films, and PET-MAD relaxed them, and then, with every mass set to 25 u, melted the middle of the stack at 5000 K, held it at 3200 K for 4.5 ps, cooled it to 1400 K in 9 ps and then to 100 K, and relaxed it. r²SCAN at 500 eV (PAW, Γ point, dipole correction) then relaxed it for up to 12 steps, towards 0.12 eV/Å. Atoms tagged 0 stayed where the potentials put them, and those tagged 2 moved as one body. The undoped stacks' and crystalline oxides' values were calculated beforehand in the DFT code, with the same PAW files. A threshold shift is the vacuum step of a blank, which is the same stack with a layer of HfO₂, less this stack's.", "check_against_measurements": "This method missed its check: for six elements, differences between mean shifts were 0.32 V off, where 0.25 was allowed and predicting no change gives 0.44. That supports a large change's direction, and not its size. The other quantities are unchecked. No measured shift was compared for Ac. Measured with Y alone, in other stacks: −0.14 V for 0.1 nm of its oxide, and −0.22 V for 0.7 nm (Zheng et al., IEEE Transactions on Electron Devices, 2022).", "limits": "There is no silicon channel, gate metal or fixed charge, and the layer was put at the interface by hand. The potentials have no explicit long-range electrostatics. PET-MAD's energies favour large dipoles more than r²SCAN's do, so it probably exaggerates differences between layers. The slab's free faces can set its gap. The melt's height is fixed by an assumed volume for each oxide, which the added thickness mostly repeats.", "note": "This is one small glass. Its step scatters from glass to glass by 0.6 to 1.2 V, depending on the layer, so only the mean of many is a prediction. A state's shares are as the DFT code divides it among the atoms, and another division would give other shares.", "zero_of_the_shifts": "The blank only adds HfO₂ to HfO₂, which should shift nothing, yet its vacuum step lies 0.26 ± 0.05 V from that of the stack with no layer, for an unknown cause. So the zero of these shifts is unsure by about that much, and those from the blank were mostly more negative than the measured ones.", "threshold_shift_of_all_cells_V": {"mean": -0.555, "standard_error": 0.07, "cells": 128, "mean_from_the_stack_with_no_layer": -0.291}, "r2SCAN": {"vacuum_step_hafnia_less_silica_eV": 0.384, "slab_gap_eV": 3.899, "highest_filled_state_shares": {"Si": 0.0, "O": 0.92, "Hf": 0.03, "Ac": 0.05, "Y": 0.0}, "lowest_empty_state_shares": {"Si": 0.15, "O": 0.67, "Hf": 0.06, "Ac": 0.09, "Y": 0.03}, "threshold_shift_V": -0.78, "largest_force_left_eV_per_angstrom": 0.055, "dopants": {"Ac": {"effective_coordination_number": 5.74, "oxygen_bond_angstrom": 2.524, "share_of_its_oxygens_on_Si": 0.41, "share_of_its_oxygens_on_Hf": 0.56}, "Y": {"effective_coordination_number": 5.32, "oxygen_bond_angstrom": 2.304, "share_of_its_oxygens_on_Si": 0.31, "share_of_its_oxygens_on_Hf": 0.69}}, "Si_O_Si_bridges": 43, "oxygens_on_one_Si": 10, "O_O_bonds": 0}, "structure_from_the_learned_potentials": {"cell_angstrom": [10.5, 10.5, 31.0], "elements": "Si O O Si Si Si Si O O Si Si O Si O O O O O O Si O O Si O O O O Si O Si O Si O O O O O O Si O O O Si O Si O Si Si O Si O Si Si O O Si O O O O O O O Si O Si O O O O O O O O O O Hf O O O O O O Hf Hf O Hf Hf Hf Hf O Hf O O Hf Hf Hf O O O O O O Hf Hf O O O O O O O Hf O O Hf O O O O O Hf O Hf O O O O O O O Hf O Hf O Hf Hf O O O Hf O Hf Hf Ac O O O O O O O O O O Y Ac Ac Y Ac Ac O Ac O", "tags": "11100111110010101000110110011010100010101011100001110010100110110111010111121121121111111211121121112122112111212211122121112212122112112111221111111111111111111111", "positions_angstrom": [[1.765, 2.638, 14.17], [1.915, 5.553, 11.161], [9.331, 7.521, 14.316], [3.596, 3.694, 6.752], [5.059, 10.08, 8.571], [9.066, 4.182, 11.93], [5.953, 4.037, 15.024], [10.182, 8.3, 11.897], [8.26, 1.088, 14.533], [10.057, 7.05, 12.978], [6.963, 6.134, 8.339], [6.933, 4.547, 8.629], [9.333, 9.563, 11.267], [4.485, 0.013, 5.361], [6.395, 6.681, 12.307], [4.47, 0.942, 7.875], [1.876, 2.857, 15.793], [0.477, 1.61, 8.018], [4.698, 9.013, 7.424], [1.615, 8.083, 7.21], [5.243, 8.151, 10.658], [10.323, 5.837, 9.489], [4.222, 6.594, 6.704], [2.859, 1.571, 13.636], [7.956, 3.97, 10.795], [10.227, 4.294, 7.361], [6.672, 10.283, 8.738], [4.244, 9.286, 11.253], [3.768, 6.023, 12.936], [5.058, 1.201, 6.358], [9.32, 0.342, 12.294], [3.952, 9.093, 5.96], [9.832, 10.173, 9.841], [4.401, 7.62, 5.424], [2.312, 8.982, 6.001], [0.42, 6.954, 7.138], [9.231, 5.733, 12.411], [8.428, 6.353, 7.636], [4.42, 3.608, 9.887], [5.656, 6.439, 7.447], [1.127, 6.622, 13.39], [4.059, 3.789, 8.299], [2.21, 5.56, 12.749], [3.475, 2.844, 10.906], [7.253, 3.289, 9.522], [4.502, 2.638, 5.907], [7.608, 0.792, 7.839], [0.862, 3.185, 7.836], [8.03, 2.126, 8.71], [6.724, 7.681, 11.016], [0.302, 1.952, 13.881], [0.783, 4.8, 10.301], [9.959, 5.845, 7.877], [2.048, 3.235, 6.735], [7.78, 8.878, 11.403], [10.395, 0.1, 8.272], [7.21, 6.914, 9.721], [1.39, 3.783, 9.262], [3.802, 5.15, 6.103], [4.181, 10.203, 9.921], [2.009, 4.124, 13.497], [8.996, 0.065, 7.41], [8.668, 3.006, 12.953], [5.202, 5.534, 12.305], [0.916, 9.347, 8.011], [9.293, 1.558, 13.407], [5.824, 2.672, 10.014], [2.866, 8.801, 11.834], [6.688, 1.162, 6.523], [0.003, 3.82, 11.327], [2.917, 7.122, 7.619], [9.637, 8.972, 18.52], [3.821, 0.131, 21.546], [1.315, 3.749, 21.114], [1.177, 2.363, 18.885], [6.714, 0.257, 25.639], [1.563, 1.059, 16.872], [6.548, 0.392, 16.766], [8.644, 6.034, 23.999], [6.688, 4.343, 20.388], [2.623, 7.117, 16.586], [9.908, 3.993, 23.258], [7.48, 3.993, 15.562], [10.268, 0.572, 19.387], [2.673, 6.79, 20.46], [1.744, 10.475, 18.687], [5.675, 10.243, 20.769], [7.781, 2.723, 19.739], [0.177, 2.387, 22.298], [5.242, 5.834, 24.508], [9.052, 7.539, 21.927], [5.563, 2.294, 22.717], [3.469, 7.58, 22.15], [3.554, 9.425, 24.467], [9.531, 7.408, 19.898], [10.278, 5.923, 22.66], [7.58, 7.612, 23.293], [3.976, 2.733, 21.178], [9.559, 2.263, 20.609], [6.382, 2.925, 18.149], [6.626, 4.835, 25.482], [3.557, 0.464, 16.459], [0.346, 7.535, 23.763], [5.474, 9.876, 24.448], [5.796, 6.808, 20.768], [6.314, 8.489, 21.74], [7.388, 2.7, 23.549], [6.2, 6.12, 22.671], [9.894, 6.246, 18.217], [0.886, 7.552, 20.825], [1.966, 2.497, 23.384], [9.709, 9.801, 20.84], [2.718, 0.569, 23.211], [6.04, 7.904, 24.619], [6.311, 9.27, 19.185], [0.293, 4.294, 19.321], [4.021, 5.283, 20.969], [6.359, 0.289, 22.831], [4.6, 4.121, 23.485], [9.796, 5.382, 20.708], [3.488, 6.565, 25.011], [2.872, 4.097, 22.43], [1.971, 5.388, 18.942], [2.803, 1.371, 19.874], [8.523, 9.291, 23.91], [9.867, 0.825, 23.354], [4.922, 8.815, 15.041], [8.879, 2.421, 25.588], [9.01, 3.631, 18.318], [1.815, 5.66, 22.976], [4.434, 1.311, 24.035], [4.896, 3.914, 19.615], [6.362, 1.698, 20.846], [8.156, 0.95, 24.469], [4.194, 7.771, 19.718], [10.15, 9.292, 22.708], [8.28, 4.076, 24.684], [7.506, 6.896, 19.713], [1.392, 0.942, 21.319], [4.95, 5.536, 18.472], [2.438, 7.692, 23.766], [1.433, 9.624, 23.515], [7.764, 9.516, 17.834], [4.982, 1.616, 17.177], [2.948, 9.478, 14.097], [5.016, 10.121, 12.45], [3.693, 2.935, 18.243], [4.519, 0.593, 19.048], [4.953, 4.961, 10.791], [10.13, 1.092, 17.249], [1.237, 9.974, 15.72], [8.221, 0.886, 18.828], [5.763, 4.352, 13.343], [6.821, 7.889, 16.908], [8.762, 9.428, 16.102], [3.22, 5.108, 17.025], [7.344, 5.616, 17.551], [7.178, 9.084, 14.496], [8.27, 1.994, 16.589], [0.154, 7.964, 16.444], [4.437, 8.635, 17.404], [5.295, 2.548, 15.242], [4.915, 1.982, 12.521], [5.111, 5.145, 15.818]]}, "structure_after_r2SCAN": {"cell_angstrom": [10.5, 10.5, 31.0], "elements": "Si O O Si Si Si Si O O Si Si O Si O O O O O O Si O O Si O O O O Si O Si O Si O O O O O O Si O O O Si O Si O Si Si O Si O Si Si O O Si O O O O O O O Si O Si O O O O O O O O O O Hf O O O O O O Hf Hf O Hf Hf Hf Hf O Hf O O Hf Hf Hf O O O O O O Hf Hf O O O O O O O Hf O O Hf O O O O O Hf O Hf O O O O O O O Hf O Hf O Hf Hf O O O Hf O Hf Hf Ac O O O O O O O O O O Y Ac Ac Y Ac Ac O Ac O", "tags": "11100111110010101000110110011010100010101011100001110010100110110111010111121121121111111211121121112122112111212211122121112212122112112111221111111111111111111111", "positions_angstrom": [[1.604, 2.628, 14.168], [1.822, 5.549, 11.18], [9.158, 7.517, 14.228], [3.596, 3.694, 6.752], [5.059, 10.08, 8.571], [9.022, 4.166, 11.917], [5.659, 3.981, 15.006], [10.111, 8.309, 11.853], [8.008, 1.067, 14.423], [9.958, 7.064, 12.936], [6.963, 6.134, 8.339], [6.933, 4.547, 8.629], [9.257, 9.576, 11.248], [4.485, 0.013, 5.361], [6.274, 6.688, 12.289], [4.47, 0.942, 7.875], [1.72, 2.832, 15.79], [0.477, 1.61, 8.018], [4.698, 9.013, 7.424], [1.615, 8.083, 7.21], [5.189, 8.133, 10.55], [10.296, 5.816, 9.482], [4.222, 6.594, 6.704], [2.65, 1.548, 13.577], [7.922, 3.961, 10.778], [10.227, 4.294, 7.361], [6.672, 10.283, 8.738], [4.174, 9.238, 11.206], [3.659, 6.028, 12.913], [5.058, 1.201, 6.358], [9.233, 0.375, 12.241], [3.952, 9.093, 5.96], [9.804, 10.174, 9.822], [4.401, 7.62, 5.424], [2.312, 8.982, 6.001], [0.42, 6.954, 7.138], [9.197, 5.729, 12.337], [8.428, 6.353, 7.636], [4.394, 3.611, 9.897], [5.656, 6.439, 7.447], [1.028, 6.663, 13.382], [4.059, 3.789, 8.299], [2.1, 5.564, 12.768], [3.426, 2.869, 10.897], [7.22, 3.28, 9.52], [4.502, 2.638, 5.907], [7.608, 0.792, 7.839], [0.862, 3.185, 7.836], [8.03, 2.126, 8.71], [6.65, 7.673, 10.996], [0.121, 1.944, 13.952], [0.735, 4.768, 10.307], [9.959, 5.845, 7.877], [2.048, 3.235, 6.735], [7.702, 8.884, 11.368], [10.395, 0.1, 8.272], [7.199, 6.898, 9.726], [1.39, 3.783, 9.262], [3.802, 5.15, 6.103], [4.187, 10.231, 9.916], [1.849, 4.141, 13.526], [8.996, 0.065, 7.41], [8.593, 3.036, 12.964], [5.086, 5.522, 12.286], [0.916, 9.347, 8.011], [9.136, 1.55, 13.403], [5.79, 2.669, 9.998], [2.762, 8.759, 11.687], [6.688, 1.162, 6.523], [-0.056, 3.762, 11.293], [2.917, 7.122, 7.619], [9.295, 8.918, 18.502], [3.416, 0.022, 21.508], [0.89, 3.635, 21.115], [0.806, 2.266, 18.918], [6.29, 0.119, 25.601], [1.236, 0.955, 16.778], [6.197, 0.322, 16.712], [8.22, 5.895, 23.961], [6.252, 4.2, 20.415], [2.281, 7.015, 16.584], [9.484, 3.855, 23.22], [7.182, 3.92, 15.546], [9.91, 0.48, 19.353], [2.281, 6.712, 20.384], [1.371, 10.381, 18.58], [5.275, 10.071, 20.729], [7.377, 2.594, 19.709], [-0.237, 2.247, 22.274], [4.818, 5.695, 24.471], [8.652, 7.423, 21.898], [5.136, 2.152, 22.66], [3.035, 7.432, 22.118], [3.131, 9.287, 24.429], [9.129, 7.316, 19.859], [9.856, 5.783, 22.644], [7.157, 7.473, 23.255], [3.573, 2.61, 21.135], [9.154, 2.178, 20.583], [5.98, 2.824, 18.138], [6.202, 4.697, 25.445], [3.238, 0.346, 16.384], [-0.078, 7.396, 23.725], [5.05, 9.738, 24.411], [5.397, 6.612, 20.739], [5.896, 8.32, 21.706], [6.964, 2.562, 23.512], [5.784, 5.963, 22.643], [9.474, 6.202, 18.176], [0.508, 7.52, 20.715], [1.542, 2.358, 23.346], [9.276, 9.745, 20.822], [2.294, 0.43, 23.174], [5.616, 7.766, 24.581], [6.044, 9.194, 19.162], [-0.08, 4.16, 19.315], [3.576, 5.161, 20.922], [5.936, 0.151, 22.794], [4.176, 3.982, 23.448], [9.452, 5.31, 20.677], [3.064, 6.427, 24.973], [2.451, 3.971, 22.392], [1.582, 5.256, 18.903], [2.439, 1.221, 19.82], [8.099, 9.153, 23.872], [9.443, 0.687, 23.316], [4.621, 8.692, 14.988], [8.455, 2.282, 25.55], [8.612, 3.557, 18.324], [1.391, 5.521, 22.939], [4.011, 1.173, 23.998], [4.486, 3.792, 19.576], [5.97, 1.536, 20.801], [7.732, 0.811, 24.432], [3.843, 7.696, 19.72], [9.728, 9.166, 22.668], [7.857, 3.938, 24.646], [7.107, 6.755, 19.713], [0.982, 0.822, 21.253], [4.562, 5.43, 18.468], [2.014, 7.554, 23.729], [1.009, 9.485, 23.477], [7.447, 9.455, 17.765], [4.629, 1.52, 17.119], [2.677, 9.391, 14.017], [4.939, 10.004, 12.445], [3.305, 2.767, 18.241], [4.15, 0.424, 18.987], [4.898, 4.989, 10.748], [9.825, 1.115, 17.176], [0.899, 9.933, 15.592], [7.896, 0.828, 18.74], [5.586, 4.319, 13.318], [6.564, 7.816, 16.845], [8.47, 9.456, 16.061], [2.857, 5.003, 16.974], [7.008, 5.494, 17.554], [6.888, 8.994, 14.446], [7.944, 1.902, 16.528], [-0.14, 7.911, 16.436], [4.156, 8.536, 17.363], [5.01, 2.484, 15.18], [4.781, 1.888, 12.554], [4.78, 5.056, 15.793]]}, "run_times": ["melt and quench of 2 cells with the learned potential PET-MAD, 64 runs (164 atoms): 2,298 to 8,428 s each on 4 vCPUs (AMD EPYC, Intel Xeon).", "r²SCAN relaxation, 128 runs (164 atoms): 363 to 3,059 s each on 16 vCPUs (AMD EPYC, Intel Xeon).", "HSE06 single point, 4 runs (164 atoms): 1,008 to 1,417 s each on 16 vCPUs (AMD EPYC, Intel Xeon)."]}